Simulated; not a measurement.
{"formula": "C5H10N2O8Zn", "space_group": "P-1", "property": "refractive index and optical absorption", "method": {"name": "r²SCAN+rVV10 by independent particles, moved to HSE06's gap, without excitons, local fields, phonons or spin–orbit coupling", "program": "dft", "known_error": "In our tests on three crystals of molecules or rare-gas atoms the refractive index was 6 to 9% too high, partly because their relaxed cells are denser than the measured ones."}, "notes": ["Local fields, which are strong in a molecule or a molecular ion, would lower the index most along its bonds, and can halve the birefringence, though they hardly changed a carbonate's.", "The onsets rest on HSE06's gap, which is too narrow in such crystals, and leave out excitons, which lower a real edge and so take back much of that error, or reverse it. In our two tests, that gap lay 0.3 and 0.4 eV above the measured edge of absorption.", "Coordinates of k are in the reciprocal axes of the conventional cell.", "The remaining notes are on the crystal's structure and ground state.", "In a crystal of molecules, the gap in r²SCAN+rVV10 was typically 35 to 45% narrower than by G₀W₀ in our tests."], "structure": {"cell": {"a": 6.071, "b": 7.546, "c": 10.811, "alpha": 86.37, "beta": 80.17, "gamma": 78.97}, "sites": [["N", "2i", 0.1368, 0.2159, 0.3369], ["N", "2i", 0.2367, 0.1577, 0.4351], ["H", "2i", 0.1069, 0.9249, 0.1441], ["H", "2i", 0.1843, 0.257, 0.8913], ["H", "2i", 0.1711, 0.6018, 0.1957], ["H", "2i", 0.2569, 0.6402, 0.4236], ["H", "2i", 0.2346, 0.4428, 0.9175], ["H", "2i", 0.2823, 0.9474, 0.0188], ["H", "2i", 0.3218, 0.7638, 0.8719], ["H", "2i", 0.3986, 0.0827, 0.4208], ["H", "2i", 0.4108, 0.4994, 0.2195], ["H", "2i", 0.3963, 0.9376, 0.8056], ["Zn", "2i", 0.2241, 0.2592, 0.1365], ["C", "2i", 0.0724, 0.6963, 0.6168], ["C", "2i", 0.0984, 0.2052, 0.5447], ["C", "2i", 0.1055, 0.6993, 0.4856], ["C", "2i", 0.1749, 0.1517, 0.6665], ["C", "2i", 0.2234, 0.6176, 0.7076], ["O", "2i", 0.0481, 0.2175, 0.7645], ["O", "2i", 0.136, 0.6402, 0.8245], ["O", "2i", 0.1894, 0.0094, 0.0923], ["O", "2i", 0.2544, 0.3169, 0.9479], ["O", "2i", 0.299, 0.5087, 0.1612], ["O", "2i", 0.3589, 0.0424, 0.6665], ["O", "2i", 0.4203, 0.5405, 0.6699], ["O", "2i", 0.4208, 0.8511, 0.8775]], "relaxed_in": "r²SCAN+rVV10", "starting_structure": "a measured one from the Crystallography Open Database"}, "values": {"refractive_index_at_long_wavelengths": 1.64, "electronic_permittivity": 2.69, "refractive_index_at_589_nm": 1.66, "refractive_index_at_589_nm_by_polarisation": {"at 23° from b": 1.47, "at 46° from c": 1.74, "at 45° from c": 1.77}, "birefringence_at_long_wavelengths": 0.267, "birefringence_at_589_nm": 0.295, "abbe_number": 34, "onset_of_direct_absorption_at_1_per_μm_eV": 5.26, "onset_above_band_gap_eV": 0.24, "onset_of_direct_absorption_at_10_per_μm_eV": 5.39, "direct_absorption_at_589_nm_per_μm": 0, "efficiency_of_an_ideal_solar_cell_0.5_μm_thick_by_direct_absorption_percent": 0.0}, "ground_state": {"method": "r²SCAN+rVV10", "program": "dft", "energy_above_hull_meV_per_atom": 120, "magnetic_order": "none"}, "notes_on_the_results": {"notes": ["Every transition is moved up by 1.04 eV, which makes the least direct gap 5.11 eV, as in HSE06. The band gap in HSE06 is 5.02 eV, and without phonons nothing is absorbed between the two.", "The transition across r²SCAN+rVV10's least direct gap, at the zone-boundary point k = (0.5, 0.5, 0), is forbidden or nearly so: its Kane energy 2|p|²/m is under 0.01 eV. The first transition at that point whose mean Kane energy is 1 eV or more lies 0.85 eV higher.", "Some polarisation reaches 1 per μm at 5.23 eV, and at 5.43 eV all of them do, a spread of 0.20 eV. The first polarisation lies at 25° from c and the last at 19° from b, 84° apart.", "Up to 12 eV, the mean ε₂, smoothed by 0.1 eV, has peaks of 3.3 at 6.3 eV and 2.0 at 10.1 eV."]}, "run_times": {"this_property": ["HSE06 single point with band energies (52 atoms, 12 k-points, bands at 6 k-points): 42 s on 16 vCPUs (Intel Xeon).", "r²SCAN+rVV10 single point with independent-particle optics (52 atoms, 40 k-points, 220 bands, k·p interpolation between the k-points): 61 s on 16 vCPUs (Intel Xeon).", "r²SCAN+rVV10 single point with independent-particle optics (52 atoms, 40 k-points, 1 k-point for the optics, 77 empty bands): 45 s on 16 vCPUs (Intel Xeon).", "Together these used 39 vCPU-minutes."]}}